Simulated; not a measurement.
{"material": "amorphous Zn₀.₇Sc₀.₃O₀.₇N₀.₃ on 4H-SiC", "family": "amorphous insulators on GaN and silicon carbide", "design": {"channel": "4H-SiC", "host": "Zn", "guest": "Sc", "share": 0.3, "nitrogen": 0.3}, "what": "one periodic stack of amorphous Zn₀.₇Sc₀.₃O₀.₇N₀.₃ and 4H-SiC(0001), with two interfaces", "formula": "Sc19Zn44C120H24N23O50Si120", "method": "Quenched from the melt with the learned potential PET-MAD, and partly relaxed in r²SCAN with the channel's inner planes held. The barriers use this stack's line-up, HSE06 edges for the channel, and dielectric-dependent PBE0 edges for the vibrating glass. The channel is two mirrored halves, whose backs are capped with hydrogen and face each other across a gap.", "check_against_measurements": {"summary": "Barriers for holes were compared with 18 photoemission values from three groups, mostly of simple oxides on GaN. A change of insulator within one group's values was 0.63 eV off, against 1.03 eV for predicting no change, but among the metal oxides alone it was hardly better than predicting no change. Barriers for electrons failed the same check (1.6 eV off, no better than no change), and oxynitrides, the interface's own dipole and the other properties are unchecked.", "properties": {"barrier for holes": {"bar": "missed, with an error in a change of 0.63 eV, where 0.5 was allowed and predicting no change gives 1.03", "least_change_taken_as_resolved": "0.65 eV"}}, "failed": {"barrier for electrons": "an error in a change of 1.63 eV, against a bar of 0.50 and 1.60 for predicting no change"}}, "known_limit": "Against 12 measured cases on GaN and SiC, ten of this method's conduction edges were within about 0.8 eV, as often high as low. MgO's was about 3 eV too low, and that of an oxide of Al and Ti 1.5 eV too high. So a change in the barrier for electrons between insulators was no better than predicting none.", "caveats": ["By our own rule, a cell is partly crystallised if its cations' strongest Bragg peak is over half a perfect crystal's. Glassy ones have 0.15 to 0.4 of it, and some lie between.", "The hybrid's gaps of these glasses can miss those of real films by about 2 eV either way. Silica's is 9.9 eV against a measured 8.9 (Afanas'ev and Stesmans, 2000), and MgO's barriers on GaN are 2.3 eV for holes and 0.1 for electrons, against a measured 1.2 and 2.8 (Supardan and colleagues, 2019)."], "quench_ps": 14.4, "partly_crystallised": false, "strongest_bragg_peak_of_the_cations": 0.24, "barriers_ev": {"electrons": -0.941, "holes": 0.65}, "r2scan_gap_at_one_k_point_ev": 0.024, "largest_force_left_ev_angstrom": 0.103, "structure_from_learned_potential": {"lattice_angstrom": [[9.228, 5.328, 0.0], [-9.228, 5.328, 0.0], [0.0, 0.0, 49.073]], "sites_fractional": [["Si", 0.9993, 0.501, 0.5578], ["Si", 0.1661, 0.8347, 0.5574], ["Si", 0.0039, 0.0049, 0.5587], ["Si", 0.1662, 0.3362, 0.5578], ["Si", 0.3336, 0.6664, 0.5581], ["Si", 0.333, 0.1714, 0.5586], ["Si", 0.5012, 0.5048, 0.5589], ["Si", 0.6652, 0.8388, 0.5607], ["Si", 0.5006, 0.0044, 0.5594], ["Si", 0.6667, 0.3349, 0.5592], ["Si", 0.8331, 0.6715, 0.5583], ["Si", 0.833, 0.1693, 0.5588], ["C", 0.1667, 0.6671, 0.5451], ["C", 0.3337, 0.003, 0.5458], ["C", 0.1668, 0.171, 0.5445], ["C", 0.3341, 0.5012, 0.5451], ["C", 0.499, 0.8361, 0.5462], ["C", 0.5022, 0.3379, 0.546], ["C", 0.6667, 0.6717, 0.5459], ["C", 0.8334, 0.0023, 0.5462], ["C", 0.6669, 0.1693, 0.5456], ["C", 0.8331, 0.5031, 0.5458], ["C", 0.9999, 0.8355, 0.5452], ["C", 0.9993, 0.3352, 0.5452], ["Si", 0.1667, 0.6666, 0.507], ["Si", 0.3336, 0.0009, 0.5074], ["Si", 0.1668, 0.1673, 0.507], ["Si", 0.3336, 0.5, 0.5071], ["Si", 0.5002, 0.834, 0.5077], ["Si", 0.5, 0.3339, 0.5076], ["Si", 0.6666, 0.6679, 0.5076], ["Si", 0.8331, 0.0002, 0.5078], ["Si", 0.6666, 0.1669, 0.5074], ["Si", 0.833, 0.5004, 0.5073], ["Si", 0.9996, 0.8337, 0.5071], ["Si", 0.9997, 0.3332, 0.5071], ["C", 0.1667, 0.5, 0.4944], ["C", 0.3333, 0.8333, 0.4944], ["C", 0.1667, 1.0, 0.4944], ["C", 0.3333, 0.3333, 0.4944], ["C", 0.5, 0.6667, 0.4944], ["C", 0.5, 0.1667, 0.4944], ["C", 0.6667, 0.5, 0.4944], ["C", 0.8333, 0.8333, 0.4944], ["C", 0.6667, 1.0, 0.4944], ["C", 0.8333, 0.3333, 0.4944], ["C", 0.0, 0.6667, 0.4944], ["C", 0.0, 0.1667, 0.4944], ["Si", 0.1667, 0.5, 0.4558], ["Si", 0.3333, 0.8333, 0.4558], ["Si", 0.1667, 1.0, 0.4558], ["Si", 0.3333, 0.3333, 0.4558], ["Si", 0.5, 0.6667, 0.4558], ["Si", 0.5, 0.1667, 0.4558], ["Si", 0.6667, 0.5, 0.4558], ["Si", 0.8333, 0.8333, 0.4558], ["Si", 0.6667, 1.0, 0.4558], ["Si", 0.8333, 0.3333, 0.4558], ["Si", 0.0, 0.6667, 0.4558], ["Si", 0.0, 0.1667, 0.4558], ["C", 0.1667, 0.6667, 0.443], ["C", 0.3333, 0.0, 0.443], ["C", 0.1667, 0.1667, 0.443], ["C", 0.3333, 0.5, 0.443], ["C", 0.5, 0.8333, 0.443], ["C", 0.5, 0.3333, 0.443], ["C", 0.6667, 0.6667, 0.443], ["C", 0.8333, 0.0, 0.443], ["C", 0.6667, 0.1667, 0.443], ["C", 0.8333, 0.5, 0.443], ["C", 0.0, 0.8333, 0.443], ["C", 0.0, 0.3333, 0.443], ["Si", 0.1667, 0.6667, 0.4045], ["Si", 0.3333, 0.0, 0.4045], ["Si", 0.1667, 0.1667, 0.4045], ["Si", 0.3333, 0.5, 0.4045], ["Si", 0.5, 0.8333, 0.4045], ["Si", 0.5, 0.3333, 0.4045], ["Si", 0.6667, 0.6667, 0.4045], ["Si", 0.8333, 0.0, 0.4045], ["Si", 0.6667, 0.1667, 0.4045], ["Si", 0.8333, 0.5, 0.4045], ["Si", 0.0, 0.8333, 0.4045], ["Si", 0.0, 0.3333, 0.4045], ["C", 1.0, 0.5, 0.3918], ["C", 0.1667, 0.8333, 0.3918], ["C", 0.0, 0.0, 0.3918], ["C", 0.1667, 0.3333, 0.3918], ["C", 0.3333, 0.6667, 0.3918], ["C", 0.3333, 0.1667, 0.3918], ["C", 0.5, 0.5, 0.3918], ["C", 0.6667, 0.8333, 0.3918], ["C", 0.5, 1.0, 0.3918], ["C", 0.6667, 0.3333, 0.3918], ["C", 0.8333, 0.6667, 0.3918], ["C", 0.8333, 0.1667, 0.3918], ["Si", 1.0, 0.5, 0.3532], ["Si", 0.1667, 0.8333, 0.3532], ["Si", 0.0, 0.0, 0.3532], ["Si", 0.1667, 0.3333, 0.3532], ["Si", 0.3333, 0.6667, 0.3532], ["Si", 0.3333, 0.1667, 0.3532], ["Si", 0.5, 0.5, 0.3532], ["Si", 0.6667, 0.8333, 0.3532], ["Si", 0.5, 1.0, 0.3532], ["Si", 0.6667, 0.3333, 0.3532], ["Si", 0.8333, 0.6667, 0.3532], ["Si", 0.8333, 0.1667, 0.3532], ["C", 0.1667, 0.6667, 0.3404], ["C", 0.3333, 0.0, 0.3404], ["C", 0.1667, 0.1667, 0.3404], ["C", 0.3333, 0.5, 0.3404], ["C", 0.5, 0.8333, 0.3404], ["C", 0.5, 0.3333, 0.3404], ["C", 0.6667, 0.6667, 0.3404], ["C", 0.8333, 0.0, 0.3404], ["C", 0.6667, 0.1667, 0.3404], ["C", 0.8333, 0.5, 0.3404], ["C", 0.0, 0.8333, 0.3404], ["C", 0.0, 0.3333, 0.3404], ["H", 0.1667, 0.6667, 0.3185], ["H", 0.3333, 0.0, 0.3185], ["H", 0.1667, 0.1667, 0.3185], ["H", 0.3333, 0.5, 0.3185], ["H", 0.5, 0.8333, 0.3185], ["H", 0.5, 0.3333, 0.3185], ["H", 0.6667, 0.6667, 0.3185], ["H", 0.8333, 0.0, 0.3185], ["H", 0.6667, 0.1667, 0.3185], ["H", 0.8333, 0.5, 0.3185], ["H", 0.0, 0.8333, 0.3185], ["H", 0.0, 0.3333, 0.3185], ["Si", 0.0022, 0.4991, 0.9996], ["Si", 0.163, 0.8296, 0.9986], ["Si", 0.9981, 0.0035, 0.0007], ["Si", 0.1677, 0.3348, 0.9988], ["Si", 0.3363, 0.6668, 0.0002], ["Si", 0.3317, 0.1654, 0.9987], ["Si", 0.5041, 0.5019, 0.0001], ["Si", 0.6668, 0.8357, 0.9995], ["Si", 0.5018, 0.0023, 0.0001], ["Si", 0.6678, 0.3375, 0.0002], ["Si", 0.8314, 0.6667, 0.0006], ["Si", 0.8323, 0.1685, 0.9986], ["C", 0.1677, 0.6667, 0.0125], ["C", 0.3314, 0.9985, 0.0116], ["C", 0.1674, 0.1676, 0.0124], ["C", 0.3356, 0.5004, 0.0124], ["C", 0.5008, 0.8353, 0.0126], ["C", 0.4986, 0.3319, 0.0125], ["C", 0.6673, 0.6689, 0.0131], ["C", 0.8322, 0.0029, 0.0127], ["C", 0.6673, 0.1694, 0.0122], ["C", 0.8354, 0.502, 0.0126], ["C", 0.9992, 0.8344, 0.0121], ["C", 0.9997, 0.3323, 0.0123], ["Si", 0.1669, 0.6669, 0.051], ["Si", 0.3327, 0.9996, 0.0508], ["Si", 0.167, 0.1671, 0.051], ["Si", 0.3335, 0.4999, 0.051], ["Si", 0.5001, 0.8336, 0.0512], ["Si", 0.4993, 0.3326, 0.0511], ["Si", 0.6667, 0.6671, 0.0514], ["Si", 0.8332, 0.0008, 0.0512], ["Si", 0.667, 0.1671, 0.0511], ["Si", 0.8339, 0.5004, 0.0513], ["Si", 0.0001, 0.8335, 0.0511], ["Si", 1.0, 0.3329, 0.0509], ["C", 0.1667, 0.5, 0.064], ["C", 0.3333, 0.8333, 0.064], ["C", 0.1667, 1.0, 0.064], ["C", 0.3333, 0.3333, 0.064], ["C", 0.5, 0.6667, 0.064], ["C", 0.5, 0.1667, 0.064], ["C", 0.6667, 0.5, 0.064], ["C", 0.8333, 0.8333, 0.064], ["C", 0.6667, 1.0, 0.064], ["C", 0.8333, 0.3333, 0.064], ["C", 0.0, 0.6667, 0.064], ["C", 0.0, 0.1667, 0.064], ["Si", 0.1667, 0.5, 0.1026], ["Si", 0.3333, 0.8333, 0.1026], ["Si", 0.1667, 1.0, 0.1026], ["Si", 0.3333, 0.3333, 0.1026], ["Si", 0.5, 0.6667, 0.1026], ["Si", 0.5, 0.1667, 0.1026], ["Si", 0.6667, 0.5, 0.1026], ["Si", 0.8333, 0.8333, 0.1026], ["Si", 0.6667, 1.0, 0.1026], ["Si", 0.8333, 0.3333, 0.1026], ["Si", 0.0, 0.6667, 0.1026], ["Si", 0.0, 0.1667, 0.1026], ["C", 0.1667, 0.6667, 0.1155], ["C", 0.3333, 0.0, 0.1155], ["C", 0.1667, 0.1667, 0.1155], ["C", 0.3333, 0.5, 0.1155], ["C", 0.5, 0.8333, 0.1155], ["C", 0.5, 0.3333, 0.1155], ["C", 0.6667, 0.6667, 0.1155], ["C", 0.8333, 0.0, 0.1155], ["C", 0.6667, 0.1667, 0.1155], ["C", 0.8333, 0.5, 0.1155], ["C", 0.0, 0.8333, 0.1155], ["C", 0.0, 0.3333, 0.1155], ["Si", 0.1667, 0.6667, 0.1539], ["Si", 0.3333, 0.0, 0.1539], ["Si", 0.1667, 0.1667, 0.1539], ["Si", 0.3333, 0.5, 0.1539], ["Si", 0.5, 0.8333, 0.1539], ["Si", 0.5, 0.3333, 0.1539], ["Si", 0.6667, 0.6667, 0.1539], ["Si", 0.8333, 0.0, 0.1539], ["Si", 0.6667, 0.1667, 0.1539], ["Si", 0.8333, 0.5, 0.1539], ["Si", 0.0, 0.8333, 0.1539], ["Si", 0.0, 0.3333, 0.1539], ["C", 1.0, 0.5, 0.1666], ["C", 0.1667, 0.8333, 0.1666], ["C", 0.0, 0.0, 0.1666], ["C", 0.1667, 0.3333, 0.1666], ["C", 0.3333, 0.6667, 0.1666], ["C", 0.3333, 0.1667, 0.1666], ["C", 0.5, 0.5, 0.1666], ["C", 0.6667, 0.8333, 0.1666], ["C", 0.5, 1.0, 0.1666], ["C", 0.6667, 0.3333, 0.1666], ["C", 0.8333, 0.6667, 0.1666], ["C", 0.8333, 0.1667, 0.1666], ["Si", 1.0, 0.5, 0.2052], ["Si", 0.1667, 0.8333, 0.2052], ["Si", 0.0, 0.0, 0.2052], ["Si", 0.1667, 0.3333, 0.2052], ["Si", 0.3333, 0.6667, 0.2052], ["Si", 0.3333, 0.1667, 0.2052], ["Si", 0.5, 0.5, 0.2052], ["Si", 0.6667, 0.8333, 0.2052], ["Si", 0.5, 1.0, 0.2052], ["Si", 0.6667, 0.3333, 0.2052], ["Si", 0.8333, 0.6667, 0.2052], ["Si", 0.8333, 0.1667, 0.2052], ["C", 0.1667, 0.6667, 0.2181], ["C", 0.3333, 0.0, 0.2181], ["C", 0.1667, 0.1667, 0.2181], ["C", 0.3333, 0.5, 0.2181], ["C", 0.5, 0.8333, 0.2181], ["C", 0.5, 0.3333, 0.2181], ["C", 0.6667, 0.6667, 0.2181], ["C", 0.8333, 0.0, 0.2181], ["C", 0.6667, 0.1667, 0.2181], ["C", 0.8333, 0.5, 0.2181], ["C", 0.0, 0.8333, 0.2181], ["C", 0.0, 0.3333, 0.2181], ["H", 0.1667, 0.6667, 0.2399], ["H", 0.3333, 0.0, 0.2399], ["H", 0.1667, 0.1667, 0.2399], ["H", 0.3333, 0.5, 0.2399], ["H", 0.5, 0.8333, 0.2399], ["H", 0.5, 0.3333, 0.2399], ["H", 0.6667, 0.6667, 0.2399], ["H", 0.8333, 0.0, 0.2399], ["H", 0.6667, 0.1667, 0.2399], ["H", 0.8333, 0.5, 0.2399], ["H", 0.0, 0.8333, 0.2399], ["H", 0.0, 0.3333, 0.2399], ["O", 0.8703, 0.2869, 0.7504], ["Zn", 0.4524, 0.573, 0.842], ["O", 0.8219, 0.3382, 0.6381], ["Zn", 0.985, 0.7983, 0.666], ["Zn", 0.6053, 0.4325, 0.7203], ["O", 0.3429, 0.6712, 0.9666], ["Zn", 0.4148, 0.6141, 0.7067], ["O", 0.9391, 0.7939, 0.7942], ["N", 0.874, 0.5405, 0.9136], ["N", 0.7584, 0.9608, 0.7693], ["Zn", 0.7175, 0.8249, 0.8543], ["Sc", 0.6249, 0.1674, 0.6235], ["O", 0.8296, 0.6712, 0.592], ["O", 0.917, 0.263, 0.8047], ["Zn", 0.5158, 0.1464, 0.7452], ["Zn", 0.1624, 0.6239, 0.6674], ["Zn", 0.2683, 0.2237, 0.8384], ["N", 0.3344, 0.8094, 0.641], ["Zn", 0.5364, 0.5965, 0.8988], ["N", 0.4283, 0.4001, 0.9121], ["Zn", 0.3149, 0.98, 0.6467], ["O", 0.9907, 0.0049, 0.9668], ["O", 0.0745, 0.0757, 0.8167], ["Zn", 0.0524, 0.8846, 0.8294], ["Zn", 0.113, 0.7558, 0.7838], ["Zn", 0.5858, 0.1414, 0.6805], ["Sc", 0.8334, 0.5091, 0.6161], ["N", 0.63, 0.6848, 0.8211], ["Zn", 0.3631, 0.6922, 0.8906], ["O", 0.1835, 0.1985, 0.6968], ["Zn", 0.7956, 0.012, 0.6654], ["Zn", 0.0199, 0.5061, 0.8957], ["Zn", 0.0473, 0.8782, 0.6141], ["O", 0.1667, 0.3394, 0.5912], ["Zn", 0.0362, 0.293, 0.7701], ["Zn", 0.5915, 0.3306, 0.8064], ["O", 0.5831, 0.2336, 0.915], ["Zn", 0.509, 0.8595, 0.6176], ["O", 0.3054, 0.3018, 0.6358], ["O", 0.6643, 0.3433, 0.6913], ["O", 0.2585, 0.4899, 0.7335], ["Sc", 0.8639, 0.458, 0.7671], ["Zn", 0.9173, 0.2938, 0.7112], ["O", 0.7918, 0.8318, 0.6489], ["Zn", 0.8522, 0.0017, 0.6104], ["O", 0.928, 0.8158, 0.8615], ["O", 0.506, 0.0048, 0.9662], ["Zn", 0.2981, 0.2293, 0.7782], ["N", 0.2039, 0.5441, 0.9069], ["O", 0.0051, 0.4771, 0.6958], ["O", 0.3241, 0.1624, 0.9646], ["O", 0.8712, 0.0964, 0.7044], ["O", 0.5732, 0.059, 0.7187], ["O", 0.5073, 0.0158, 0.5924], ["Zn", 0.7691, 0.628, 0.8117], ["Sc", 0.1383, 0.1535, 0.6582], ["O", 0.1621, 0.8244, 0.5902], ["Zn", 0.8618, 0.3823, 0.8322], ["N", 0.4856, 0.4789, 0.6966], ["Sc", 0.2328, 0.3656, 0.893], ["Sc", 0.8503, 0.4967, 0.6743], ["O", 0.5202, 0.5, 0.9668], ["Zn", 0.7466, 0.3504, 0.8941], ["N", 0.6282, 0.0167, 0.654], ["Sc", 0.9711, 0.9831, 0.7769], ["O", 0.9733, 0.9073, 0.7398], ["O", 0.4348, 0.2682, 0.744], ["N", 0.8815, 0.353, 0.8685], ["Sc", 0.3079, 0.3388, 0.7245], ["O", 0.3274, 0.655, 0.5912], ["Sc", 0.8223, 0.8294, 0.945], ["N", 0.1309, 0.1941, 0.7582], ["O", 0.6723, 0.3464, 0.9667], ["N", 0.13, 0.9679, 0.6489], ["O", 0.0081, 0.4985, 0.9663], ["O", 0.859, 0.0298, 0.8603], ["Zn", 0.7385, 0.1216, 0.7829], ["O", 0.1635, 0.4911, 0.637], ["Sc", 0.6705, 0.6804, 0.6788], ["O", 0.6755, 0.8392, 0.9665], ["O", 0.6707, 0.3353, 0.5922], ["Zn", 0.1805, 0.5078, 0.9468], ["Sc", 0.1744, 0.6788, 0.6157], ["Zn", 0.9982, 0.1919, 0.9454], ["Sc", 0.6932, 0.9692, 0.7276], ["Zn", 0.8917, 0.7022, 0.8937], ["N", 0.0241, 0.0173, 0.5929], ["N", 0.6639, 0.8457, 0.5956], ["O", 0.9965, 0.4974, 0.5914], ["N", 0.0352, 0.1893, 0.9066], ["Zn", 0.3802, 0.0418, 0.8052], ["N", 0.852, 0.6747, 0.693], ["Zn", 0.4626, 0.8535, 0.6729], ["Zn", 0.9898, 0.6458, 0.9464], ["O", 0.0073, 0.8986, 0.918], ["N", 0.0508, 0.6392, 0.7531], ["N", 0.5258, 0.7236, 0.8723], ["N", 0.1554, 0.8217, 0.9627], ["O", 0.502, 0.516, 0.592], ["Zn", 0.0359, 0.086, 0.7224], ["Zn", 0.3404, 0.3477, 0.949], ["Zn", 0.6642, 0.8109, 0.7935], ["O", 0.5596, 0.1211, 0.7828], ["O", 0.9631, 0.1501, 0.6418], ["O", 0.6914, 0.5207, 0.6436], ["Sc", 0.6547, 0.481, 0.9387], ["Sc", 0.9169, 0.7072, 0.732], ["Zn", 0.4101, 0.2182, 0.8991], ["O", 0.5015, 0.6159, 0.6444], ["O", 0.8367, 0.1758, 0.5921], ["Sc", 0.4991, 0.3651, 0.66], ["O", 0.7497, 0.5244, 0.7475], ["N", 0.4769, 0.1721, 0.6492], ["O", 0.8239, 0.6632, 0.9664], ["Sc", 0.0309, 0.0168, 0.8853], ["O", 0.306, 0.7106, 0.6967], ["O", 0.2429, 0.1307, 0.8753], ["Sc", 0.6682, 0.6824, 0.6185], ["Zn", 0.164, 0.6025, 0.7274], ["Zn", 0.9014, 0.2021, 0.8833], ["O", 0.7156, 0.6782, 0.917], ["Zn", 0.2342, 0.1787, 0.6016], ["Sc", 0.3369, 0.4959, 0.6195], ["Zn", 0.6541, 0.1758, 0.9482], ["O", 0.2799, 0.4012, 0.8524], ["Zn", 0.1534, 0.9908, 0.9486], ["O", 0.614, 0.7991, 0.7036], ["N", 0.7888, 0.4603, 0.8066], ["Sc", 0.9862, 0.323, 0.6204], ["Zn", 0.3365, 0.8368, 0.9543], ["N", 0.0031, 0.6413, 0.643], ["Zn", 0.9463, 0.1413, 0.8288], ["N", 0.3945, 0.2298, 0.8101], ["O", 0.2154, 0.8672, 0.8134], ["O", 0.8236, 0.1682, 0.9646], ["N", 0.1702, 0.3381, 0.9641]]}, "structure_after_r2scan": {"lattice_angstrom": [[9.228, 5.328, 0.0], [-9.228, 5.328, 0.0], [0.0, 0.0, 49.073]], "sites_fractional": [["Si", 0.9989, 0.4987, 0.5581], ["Si", 0.1646, 0.8305, 0.5578], ["Si", 0.0016, 0.0005, 0.5581], ["Si", 0.1645, 0.3353, 0.5573], ["Si", 0.3331, 0.6646, 0.5582], ["Si", 0.3307, 0.167, 0.5561], ["Si", 0.5006, 0.5021, 0.5588], ["Si", 0.6639, 0.835, 0.5609], ["Si", 0.5006, 0.002, 0.5597], ["Si", 0.6663, 0.3319, 0.5595], ["Si", 0.8325, 0.6683, 0.5587], ["Si", 0.8319, 0.1668, 0.5587], ["C", 0.1663, 0.6649, 0.5455], ["C", 0.3324, 0.9994, 0.5462], ["C", 0.1644, 0.1686, 0.5444], ["C", 0.3337, 0.4995, 0.5452], ["C", 0.4984, 0.8342, 0.5465], ["C", 0.5009, 0.3345, 0.5464], ["C", 0.6665, 0.6689, 0.5464], ["C", 0.832, 0.9996, 0.5464], ["C", 0.6658, 0.1669, 0.5459], ["C", 0.8321, 0.5005, 0.5464], ["C", 0.9993, 0.8325, 0.5454], ["C", 0.9978, 0.3331, 0.5453], ["Si", 0.1664, 0.666, 0.5071], ["Si", 0.3334, 1.0, 0.5071], ["Si", 0.1668, 0.1672, 0.5063], ["Si", 0.3336, 0.5001, 0.507], ["Si", 0.5002, 0.8337, 0.5077], ["Si", 0.5001, 0.3334, 0.5072], ["Si", 0.6667, 0.6676, 0.5076], ["Si", 0.8326, 0.9993, 0.5077], ["Si", 0.6667, 0.1666, 0.5075], ["Si", 0.833, 0.4999, 0.5075], ["Si", 0.9992, 0.8326, 0.5071], ["Si", 0.9994, 0.3332, 0.507], ["C", 0.1667, 0.5, 0.4944], ["C", 0.3333, 0.8333, 0.4944], ["C", 0.1667, 1.0, 0.4944], ["C", 0.3333, 0.3333, 0.4944], ["C", 0.5, 0.6667, 0.4944], ["C", 0.5, 0.1667, 0.4944], ["C", 0.6667, 0.5, 0.4944], ["C", 0.8333, 0.8333, 0.4944], ["C", 0.6667, 1.0, 0.4944], ["C", 0.8333, 0.3333, 0.4944], ["C", 0.0, 0.6667, 0.4944], ["C", 0.0, 0.1667, 0.4944], ["Si", 0.1667, 0.5, 0.4558], ["Si", 0.3333, 0.8333, 0.4558], ["Si", 0.1667, 1.0, 0.4558], ["Si", 0.3333, 0.3333, 0.4558], ["Si", 0.5, 0.6667, 0.4558], ["Si", 0.5, 0.1667, 0.4558], ["Si", 0.6667, 0.5, 0.4558], ["Si", 0.8333, 0.8333, 0.4558], ["Si", 0.6667, 1.0, 0.4558], ["Si", 0.8333, 0.3333, 0.4558], ["Si", 0.0, 0.6667, 0.4558], ["Si", 0.0, 0.1667, 0.4558], ["C", 0.1667, 0.6667, 0.443], ["C", 0.3333, 0.0, 0.443], ["C", 0.1667, 0.1667, 0.443], ["C", 0.3333, 0.5, 0.443], ["C", 0.5, 0.8333, 0.443], ["C", 0.5, 0.3333, 0.443], ["C", 0.6667, 0.6667, 0.443], ["C", 0.8333, 0.0, 0.443], ["C", 0.6667, 0.1667, 0.443], ["C", 0.8333, 0.5, 0.443], ["C", 0.0, 0.8333, 0.443], ["C", 0.0, 0.3333, 0.443], ["Si", 0.1667, 0.6667, 0.4045], ["Si", 0.3333, 0.0, 0.4045], ["Si", 0.1667, 0.1667, 0.4045], ["Si", 0.3333, 0.5, 0.4045], ["Si", 0.5, 0.8333, 0.4045], ["Si", 0.5, 0.3333, 0.4045], ["Si", 0.6667, 0.6667, 0.4045], ["Si", 0.8333, 0.0, 0.4045], ["Si", 0.6667, 0.1667, 0.4045], ["Si", 0.8333, 0.5, 0.4045], ["Si", 0.0, 0.8333, 0.4045], ["Si", 0.0, 0.3333, 0.4045], ["C", 1.0, 0.5, 0.3918], ["C", 0.1667, 0.8333, 0.3918], ["C", 0.0, 0.0, 0.3918], ["C", 0.1667, 0.3333, 0.3918], ["C", 0.3333, 0.6667, 0.3918], ["C", 0.3333, 0.1667, 0.3918], ["C", 0.5, 0.5, 0.3918], ["C", 0.6667, 0.8333, 0.3918], ["C", 0.5, 1.0, 0.3918], ["C", 0.6667, 0.3333, 0.3918], ["C", 0.8333, 0.6667, 0.3918], ["C", 0.8333, 0.1667, 0.3918], ["Si", 1.0, 0.5, 0.3532], ["Si", 0.1667, 0.8333, 0.3532], ["Si", 0.0, 0.0, 0.3532], ["Si", 0.1667, 0.3333, 0.3532], ["Si", 0.3333, 0.6667, 0.3532], ["Si", 0.3333, 0.1667, 0.3532], ["Si", 0.5, 0.5, 0.3532], ["Si", 0.6667, 0.8333, 0.3532], ["Si", 0.5, 1.0, 0.3532], ["Si", 0.6667, 0.3333, 0.3532], ["Si", 0.8333, 0.6667, 0.3532], ["Si", 0.8333, 0.1667, 0.3532], ["C", 0.1667, 0.6667, 0.3404], ["C", 0.3333, 0.0, 0.3404], ["C", 0.1667, 0.1667, 0.3404], ["C", 0.3333, 0.5, 0.3404], ["C", 0.5, 0.8333, 0.3404], ["C", 0.5, 0.3333, 0.3404], ["C", 0.6667, 0.6667, 0.3404], ["C", 0.8333, 0.0, 0.3404], ["C", 0.6667, 0.1667, 0.3404], ["C", 0.8333, 0.5, 0.3404], ["C", 0.0, 0.8333, 0.3404], ["C", 0.0, 0.3333, 0.3404], ["H", 0.1667, 0.6667, 0.3185], ["H", 0.3333, 0.0, 0.3185], ["H", 0.1667, 0.1667, 0.3185], ["H", 0.3333, 0.5, 0.3185], ["H", 0.5, 0.8333, 0.3185], ["H", 0.5, 0.3333, 0.3185], ["H", 0.6667, 0.6667, 0.3185], ["H", 0.8333, 0.0, 0.3185], ["H", 0.6667, 0.1667, 0.3185], ["H", 0.8333, 0.5, 0.3185], ["H", 0.0, 0.8333, 0.3185], ["H", 0.0, 0.3333, 0.3185], ["Si", 0.0018, 0.4975, 0.9999], ["Si", 0.1631, 0.8281, 0.999], ["Si", 0.9978, 0.0019, 0.0009], ["Si", 0.1674, 0.333, 0.9992], ["Si", 0.3357, 0.6656, 0.0004], ["Si", 0.3312, 0.1634, 0.9992], ["Si", 0.5033, 0.5009, 0.0007], ["Si", 0.6665, 0.8342, 0.9999], ["Si", 0.5013, 0.0006, 0.0004], ["Si", 0.6666, 0.3351, 1.0], ["Si", 0.8311, 0.6659, 0.001], ["Si", 0.8319, 0.1669, 0.9988], ["C", 0.1672, 0.6651, 0.0128], ["C", 0.3315, 0.9972, 0.012], ["C", 0.1668, 0.166, 0.0127], ["C", 0.335, 0.4993, 0.0126], ["C", 0.5006, 0.8339, 0.0128], ["C", 0.4984, 0.3309, 0.0126], ["C", 0.6669, 0.6677, 0.0133], ["C", 0.832, 0.0016, 0.0129], ["C", 0.667, 0.1682, 0.0123], ["C", 0.8345, 0.5004, 0.0125], ["C", 0.9989, 0.8333, 0.0123], ["C", 0.9994, 0.3309, 0.0124], ["Si", 0.1668, 0.6665, 0.0511], ["Si", 0.3326, 0.9992, 0.0509], ["Si", 0.1668, 0.1668, 0.0511], ["Si", 0.3334, 0.4997, 0.0511], ["Si", 0.5001, 0.8333, 0.0512], ["Si", 0.4993, 0.3323, 0.0511], ["Si", 0.6666, 0.6669, 0.0515], ["Si", 0.8331, 0.0007, 0.0512], ["Si", 0.6669, 0.167, 0.0511], ["Si", 0.8336, 0.5, 0.0512], ["Si", 0.0, 0.8333, 0.0512], ["Si", 0.9998, 0.3325, 0.0509], ["C", 0.1667, 0.5, 0.064], ["C", 0.3333, 0.8333, 0.064], ["C", 0.1667, 1.0, 0.064], ["C", 0.3333, 0.3333, 0.064], ["C", 0.5, 0.6667, 0.064], ["C", 0.5, 0.1667, 0.064], ["C", 0.6667, 0.5, 0.064], ["C", 0.8333, 0.8333, 0.064], ["C", 0.6667, 1.0, 0.064], ["C", 0.8333, 0.3333, 0.064], ["C", 0.0, 0.6667, 0.064], ["C", 0.0, 0.1667, 0.064], ["Si", 0.1667, 0.5, 0.1026], ["Si", 0.3333, 0.8333, 0.1026], ["Si", 0.1667, 1.0, 0.1026], ["Si", 0.3333, 0.3333, 0.1026], ["Si", 0.5, 0.6667, 0.1026], ["Si", 0.5, 0.1667, 0.1026], ["Si", 0.6667, 0.5, 0.1026], ["Si", 0.8333, 0.8333, 0.1026], ["Si", 0.6667, 1.0, 0.1026], ["Si", 0.8333, 0.3333, 0.1026], ["Si", 0.0, 0.6667, 0.1026], ["Si", 0.0, 0.1667, 0.1026], ["C", 0.1667, 0.6667, 0.1155], ["C", 0.3333, 0.0, 0.1155], ["C", 0.1667, 0.1667, 0.1155], ["C", 0.3333, 0.5, 0.1155], ["C", 0.5, 0.8333, 0.1155], ["C", 0.5, 0.3333, 0.1155], ["C", 0.6667, 0.6667, 0.1155], ["C", 0.8333, 0.0, 0.1155], ["C", 0.6667, 0.1667, 0.1155], ["C", 0.8333, 0.5, 0.1155], ["C", 0.0, 0.8333, 0.1155], ["C", 0.0, 0.3333, 0.1155], ["Si", 0.1667, 0.6667, 0.1539], ["Si", 0.3333, 0.0, 0.1539], ["Si", 0.1667, 0.1667, 0.1539], ["Si", 0.3333, 0.5, 0.1539], ["Si", 0.5, 0.8333, 0.1539], ["Si", 0.5, 0.3333, 0.1539], ["Si", 0.6667, 0.6667, 0.1539], ["Si", 0.8333, 0.0, 0.1539], ["Si", 0.6667, 0.1667, 0.1539], ["Si", 0.8333, 0.5, 0.1539], ["Si", 0.0, 0.8333, 0.1539], ["Si", 0.0, 0.3333, 0.1539], ["C", 1.0, 0.5, 0.1666], ["C", 0.1667, 0.8333, 0.1666], ["C", 0.0, 0.0, 0.1666], ["C", 0.1667, 0.3333, 0.1666], ["C", 0.3333, 0.6667, 0.1666], ["C", 0.3333, 0.1667, 0.1666], ["C", 0.5, 0.5, 0.1666], ["C", 0.6667, 0.8333, 0.1666], ["C", 0.5, 1.0, 0.1666], ["C", 0.6667, 0.3333, 0.1666], ["C", 0.8333, 0.6667, 0.1666], ["C", 0.8333, 0.1667, 0.1666], ["Si", 1.0, 0.5, 0.2052], ["Si", 0.1667, 0.8333, 0.2052], ["Si", 0.0, 0.0, 0.2052], ["Si", 0.1667, 0.3333, 0.2052], ["Si", 0.3333, 0.6667, 0.2052], ["Si", 0.3333, 0.1667, 0.2052], ["Si", 0.5, 0.5, 0.2052], ["Si", 0.6667, 0.8333, 0.2052], ["Si", 0.5, 1.0, 0.2052], ["Si", 0.6667, 0.3333, 0.2052], ["Si", 0.8333, 0.6667, 0.2052], ["Si", 0.8333, 0.1667, 0.2052], ["C", 0.1667, 0.6667, 0.2181], ["C", 0.3333, 0.0, 0.2181], ["C", 0.1667, 0.1667, 0.2181], ["C", 0.3333, 0.5, 0.2181], ["C", 0.5, 0.8333, 0.2181], ["C", 0.5, 0.3333, 0.2181], ["C", 0.6667, 0.6667, 0.2181], ["C", 0.8333, 0.0, 0.2181], ["C", 0.6667, 0.1667, 0.2181], ["C", 0.8333, 0.5, 0.2181], ["C", 0.0, 0.8333, 0.2181], ["C", 0.0, 0.3333, 0.2181], ["H", 0.1667, 0.6667, 0.2399], ["H", 0.3333, 0.0, 0.2399], ["H", 0.1667, 0.1667, 0.2399], ["H", 0.3333, 0.5, 0.2399], ["H", 0.5, 0.8333, 0.2399], ["H", 0.5, 0.3333, 0.2399], ["H", 0.6667, 0.6667, 0.2399], ["H", 0.8333, 0.0, 0.2399], ["H", 0.6667, 0.1667, 0.2399], ["H", 0.8333, 0.5, 0.2399], ["H", 0.0, 0.8333, 0.2399], ["H", 0.0, 0.3333, 0.2399], ["O", 0.8617, 0.2655, 0.7516], ["Zn", 0.4508, 0.5623, 0.8422], ["O", 0.8205, 0.3282, 0.6385], ["Zn", 0.9914, 0.7796, 0.6661], ["Zn", 0.6122, 0.4032, 0.72], ["O", 0.3416, 0.6692, 0.9668], ["Zn", 0.421, 0.5875, 0.7065], ["O", 0.9389, 0.7739, 0.7934], ["N", 0.8712, 0.5308, 0.9147], ["N", 0.7533, 0.9422, 0.7696], ["Zn", 0.7196, 0.8126, 0.8541], ["Sc", 0.623, 0.1648, 0.6236], ["O", 0.8322, 0.6687, 0.593], ["O", 0.915, 0.2482, 0.8051], ["Zn", 0.5083, 0.115, 0.7453], ["Zn", 0.1599, 0.5997, 0.6686], ["Zn", 0.2671, 0.2102, 0.8387], ["N", 0.3389, 0.8087, 0.6423], ["Zn", 0.5374, 0.5842, 0.8985], ["N", 0.4354, 0.3909, 0.9133], ["Zn", 0.3158, 0.9784, 0.6472], ["O", 0.9906, 0.0015, 0.967], ["O", 0.0704, 0.0551, 0.8171], ["Zn", 0.0436, 0.8626, 0.8291], ["Zn", 0.1157, 0.7363, 0.7842], ["Zn", 0.5786, 0.1237, 0.681], ["Sc", 0.8356, 0.5035, 0.6165], ["N", 0.6289, 0.6697, 0.8217], ["Zn", 0.3632, 0.6788, 0.8905], ["O", 0.175, 0.179, 0.697], ["Zn", 0.7906, 0.9936, 0.6654], ["Zn", 0.02, 0.4994, 0.8956], ["Zn", 0.0409, 0.8706, 0.6138], ["O", 0.1639, 0.3335, 0.5909], ["Zn", 0.0295, 0.271, 0.77], ["Zn", 0.5865, 0.3058, 0.8047], ["O", 0.5783, 0.1921, 0.9123], ["Zn", 0.5122, 0.8599, 0.618], ["O", 0.2914, 0.2879, 0.6345], ["O", 0.7067, 0.307, 0.6995], ["O", 0.2776, 0.4748, 0.7348], ["Sc", 0.8641, 0.4416, 0.7677], ["Zn", 0.8691, 0.271, 0.7112], ["O", 0.787, 0.8153, 0.6499], ["Zn", 0.8483, 0.9984, 0.6097], ["O", 0.9254, 0.8054, 0.862], ["O", 0.5053, 0.002, 0.9666], ["Zn", 0.291, 0.2069, 0.7786], ["N", 0.2031, 0.5327, 0.9072], ["O", 0.0123, 0.4597, 0.6965], ["O", 0.3232, 0.1585, 0.9652], ["O", 0.8561, 0.0783, 0.7046], ["O", 0.551, 0.0154, 0.7188], ["O", 0.5052, 0.012, 0.593], ["Zn", 0.7609, 0.608, 0.81], ["Sc", 0.1291, 0.1385, 0.6585], ["O", 0.1607, 0.8191, 0.591], ["Zn", 0.8555, 0.3678, 0.833], ["N", 0.4931, 0.4494, 0.6961], ["Sc", 0.2349, 0.3526, 0.8933], ["Sc", 0.8556, 0.4758, 0.6745], ["O", 0.5189, 0.4996, 0.9674], ["Zn", 0.7439, 0.3414, 0.8956], ["N", 0.6229, 0.0008, 0.6538], ["Sc", 0.9652, 0.9617, 0.7765], ["O", 0.9633, 0.8885, 0.7391], ["O", 0.4328, 0.2419, 0.7444], ["N", 0.8809, 0.3464, 0.8695], ["Sc", 0.3095, 0.3128, 0.7245], ["O", 0.3286, 0.6512, 0.5916], ["Sc", 0.8225, 0.8314, 0.9449], ["N", 0.1257, 0.1735, 0.7584], ["O", 0.6688, 0.3419, 0.9663], ["N", 0.1251, 0.955, 0.649], ["O", 0.0081, 0.4956, 0.9667], ["O", 0.8585, 0.0193, 0.8605], ["Zn", 0.7375, 0.1071, 0.7824], ["O", 0.1653, 0.4834, 0.6367], ["Sc", 0.6789, 0.6585, 0.6789], ["O", 0.6757, 0.8358, 0.9669], ["O", 0.6697, 0.332, 0.5929], ["Zn", 0.1809, 0.504, 0.9472], ["Sc", 0.1776, 0.6753, 0.6162], ["Zn", 0.9984, 0.1895, 0.9455], ["Sc", 0.6843, 0.9406, 0.7277], ["Zn", 0.8921, 0.6933, 0.8944], ["N", 0.0222, 0.0132, 0.5926], ["N", 0.6624, 0.8391, 0.5962], ["O", 0.9984, 0.4941, 0.592], ["N", 0.034, 0.1797, 0.9068], ["Zn", 0.3724, 0.0198, 0.8055], ["N", 0.8585, 0.6542, 0.6935], ["Zn", 0.4626, 0.8345, 0.6744], ["Zn", 0.9908, 0.6429, 0.9468], ["O", 0.0089, 0.8915, 0.918], ["N", 0.0563, 0.6195, 0.7536], ["N", 0.5276, 0.7129, 0.8725], ["N", 0.1548, 0.8189, 0.9631], ["O", 0.5018, 0.508, 0.5921], ["Zn", 0.023, 0.0722, 0.7223], ["Zn", 0.3413, 0.3428, 0.9496], ["Zn", 0.657, 0.7927, 0.7936], ["O", 0.555, 0.1024, 0.7837], ["O", 0.9558, 0.1381, 0.6418], ["O", 0.6968, 0.5099, 0.6454], ["Sc", 0.6587, 0.4887, 0.9406], ["Sc", 0.9226, 0.691, 0.7325], ["Zn", 0.4191, 0.211, 0.8998], ["O", 0.4973, 0.5846, 0.6447], ["O", 0.8343, 0.1712, 0.5923], ["Sc", 0.4851, 0.3657, 0.6562], ["O", 0.752, 0.5112, 0.7479], ["N", 0.4811, 0.1727, 0.6514], ["O", 0.824, 0.6646, 0.9666], ["Sc", 0.0321, 0.0083, 0.8852], ["O", 0.3098, 0.6823, 0.6963], ["O", 0.2458, 0.1294, 0.8769], ["Sc", 0.668, 0.6746, 0.6185], ["Zn", 0.1636, 0.5696, 0.7277], ["Zn", 0.9014, 0.1929, 0.8829], ["O", 0.717, 0.6778, 0.9171], ["Zn", 0.2153, 0.1717, 0.6015], ["Sc", 0.3343, 0.4896, 0.6178], ["Zn", 0.6541, 0.1699, 0.9478], ["O", 0.2796, 0.3893, 0.8525], ["Zn", 0.1533, 0.9872, 0.9488], ["O", 0.6122, 0.7728, 0.7031], ["N", 0.7832, 0.4417, 0.8066], ["Sc", 0.9855, 0.3157, 0.6202], ["Zn", 0.336, 0.8353, 0.9542], ["N", 0.0077, 0.6249, 0.6442], ["Zn", 0.9453, 0.1254, 0.8283], ["N", 0.3892, 0.2081, 0.8105], ["O", 0.2103, 0.8446, 0.8147], ["O", 0.8233, 0.1658, 0.9649], ["N", 0.1707, 0.3344, 0.9643]]}, "definitions": "The barrier for holes is the channel's valence edge less the insulator's, and that for electrons is the insulator's conduction edge less the channel's. By our own rule, the glass's valence edge passes over one filled level for every 20 anions, which in oxides usually puts it 0.2 to 0.7 eV under the highest, and with nitrogen can put it further. Its conduction edge passes over up to as many empty levels that are spread over fewer than ten atoms.", "run_times": ["r²SCAN and HSE06 on the channel's crystal (8 atoms): 8 s on 16 vCPUs (Intel Xeon).", "melt, quench and vibrations of the glass with PET-MAD, 6 runs (134 atoms): 1,525 to 3,620 s each on 4 vCPUs (AMD EPYC, Intel Xeon).", "r²SCAN relaxation of the glass in the DFT code, 6 runs (134 atoms): 184 to 1,358 s each on 16 vCPUs (Intel Xeon).", "levels of the glass in the DFT code, once with HSE06 and twice with dielectric-dependent PBE0, 6 runs (134 atoms): 688 to 2,129 s each on 16 vCPUs (Intel Xeon).", "melt and quench of the insulator on the channel with PET-MAD, 10 runs (304 atoms): 713 to 1,803 s each on 16 vCPUs (AMD EPYC, Intel Xeon).", "r²SCAN relaxation of the stack in the DFT code, 10 runs (400 atoms): 413 to 1,052 s each on 16 vCPUs (AMD EPYC, Intel Xeon)."]}